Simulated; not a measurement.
{"formula": "MnSbO4", "space_group": "Cm", "property": "magnetic ground state among collinear orders", "method": {"name": "r²SCAN+U (U = 1.7 eV on Mn)", "program": "dft", "known_error": "On oxides and halides with a U in our tests, it told rightly whether a magnet has a net moment or is an antiferromagnet in 158 of 184, missed measured ordered moments by 0.3 μB on average, and gave an order to 10 of 11 that really have none. Its competing phases and elements may have used any of our builds. Put on one zero, their energies agreed within 0.13 meV per atom in nine of ten, but about one magnetic run in fifty ended in another state."}, "notes": ["The moments are spins alone, and a site's is that within a sphere whose radius is about 0.4 of its atom's shortest bond.", "A label such as Mn1 counts that element's sites, in the structure's order.", "The values with spin–orbit coupling rest on a further run, with no atom moved and the spins started along c. All the others leave it out.", "The polarisation is averaged over about 0.1 eV."], "caution": "Some of these results are doubtful; see the notes after them.", "values": {"magnetic_order": "ferromagnetic", "kind_of_order_is_decided_in_this_method": false, "net_moment_μB_per_formula_unit": 4.0, "magnetisation_T": 0.63, "site_moments_μB": {"Mn1": 3.64, "Mn2": 3.44, "Mn3": 3.69, "Mn4": 3.11, "O1": -0.06, "O5": -0.04, "O6": 0.05, "O9": -0.05}, "spin_polarisation_at_fermi_level_percent": 100, "whole_band_gap_of_the_insulating_spin_eV": 3.08, "with_spin_orbit": {"sizes_of_spin_moments_μB": {"Mn": {"from": 3.12, "to": 3.68}}, "net_spin_moment_μB_per_formula_unit": 4.0}, "without_it_on_the_same_k_points": {"sizes_of_spin_moments_μB": {"Mn": {"from": 3.12, "to": 3.68}}, "net_spin_moment_μB_per_formula_unit": 4.0}, "list_of_orders": [{"order": "parallel spins", "energy_meV_per_magnetic_atom": 0}, {"order": "spins opposed in none of the Mn2–Mn3 pairs at 3.83 Å, none of the Mn1–Mn1 pairs at 3.90 Å, none of the Mn2–Mn2 pairs at 3.90 Å, none of the Mn1–Mn2 pairs at 3.94 Å, none of the Mn3–Mn4 pairs at 3.99 Å and all of the Mn1–Mn4 pairs at 5.41 Å", "energy_meV_per_magnetic_atom": 3.6}, {"order": "spins opposed in all of the Mn2–Mn3 pairs at 3.83 Å, none of the Mn1–Mn1 pairs at 3.90 Å, none of the Mn2–Mn2 pairs at 3.90 Å, none of the Mn1–Mn2 pairs at 3.94 Å, none of the Mn3–Mn4 pairs at 3.99 Å and none of the Mn1–Mn4 pairs at 5.41 Å", "energy_meV_per_magnetic_atom": 6.6}, {"order": "spins opposed in all of the Mn2–Mn3 pairs at 3.83 Å, all of the Mn1–Mn1 pairs at 3.90 Å, all of the Mn2–Mn2 pairs at 3.90 Å, all of the Mn1–Mn2 pairs at 3.94 Å, all of the Mn3–Mn4 pairs at 3.99 Å and half of the Mn1–Mn4 pairs at 5.41 Å", "energy_meV_per_magnetic_atom": 175}]}, "structure": {"cell": {"a": 15.248, "b": 3.899, "c": 10.461, "beta": 107.55}, "sites": [["Mn", "2a", 0, 0, 0], ["Mn", "2a", 0.2464, 0, 0.2657], ["Mn", "2a", 0.4946, 0, 0.4964], ["Mn", "2a", 0.7442, 0, 0.7642], ["Sb", "2a", 0.0597, 0, 0.3159], ["Sb", "2a", 0.3067, 0, 0.577], ["Sb", "2a", 0.5577, 0, 0.8135], ["Sb", "2a", 0.8117, 0, 0.0702], ["O", "2a", 0.0035, 0, 0.4634], ["O", "2a", 0.0503, 0, 0.8446], ["O", "2a", 0.1172, 0, 0.1728], ["O", "2a", 0.1903, 0, 0.4278], ["O", "2a", 0.2555, 0, 0.73], ["O", "2a", 0.3032, 0, 0.0916], ["O", "2a", 0.3533, 0, 0.4219], ["O", "2a", 0.441, 0, 0.6678], ["O", "2a", 0.511, 0, 0.9697], ["O", "2a", 0.5492, 0, 0.341], ["O", "2a", 0.6119, 0, 0.6674], ["O", "2a", 0.6935, 0, 0.9122], ["O", "2a", 0.7625, 0, 0.2219], ["O", "2a", 0.7963, 0, 0.6125], ["O", "2a", 0.8552, 0, 0.9102], ["O", "2a", 0.9472, 0, 0.1588]], "relaxed_in": "r²SCAN+U (U = 1.7 eV on Mn)", "starting_structure": "a calculated one from the Materials Project"}, "ground_state": {"method": "r²SCAN+U", "program": "dft", "energy_above_hull_meV_per_atom": 98}, "notes_on_the_results": {"notes": ["By their coarse meshes of k-points, the list's energies can be several meV off.", "The crystal lies 98 meV per atom above another structure of this formula, one built by analogy with a form of CrSbO₄, in space group Cmmm.", "The magnetic order is undecided, since the lowest states are too close to rank with confidence. The values are for one of them. The pairs that O bridges at over 140° are Mn–O–Mn at 3.83 to 3.99 Å (147 to 157°).", "This is the lowest state found from 37 collinear starts. The list's distances and energies, per Mn, are from rougher runs with fewer k-points, on the structure relaxed from parallel spins. The list leaves out further states, from +6.8 up.", "The electrons with a U may settle in several states, and this is the lowest that a search found in this cell.", "It is a half-metal, with its gap in the minority spin.", "The crystal comes out as a metal with its U, which suits insulators: a U favours moments, and an order of charges or orbitals that would open a gap can be missed."]}}